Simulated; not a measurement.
{"material": "amorphous Ta₈₄Al₁₆ oxide", "nominal_atomic_percent": {"Al": 4.79, "O": 70.06, "Ta": 25.15}, "how_its_cells_were_made": "The learned potential PET-MAD-S 1.6 cooled 6 melts of about 100 atoms (starting temperature 4300 to 4400 K) at 94 to 97 K/ps, with its pressure corrected to DFT's, to 45% of their starting temperature, and then to 300 K in a few ps. VASP, in r²SCAN+rVV10 without spin, then relaxed each glass's atoms and volume at 0 K. Springs kept the hot anions from pairing. So fast a quench leaves more disorder than a real glass has, and the composition may really crystallise or unmix.", "cells": 6, "density": {"method": "The volume that VASP's r²SCAN+rVV10 gave after the learned potential's quench.", "known_error": "It was 4% from the measured density (root mean square) in 45 oxide glasses and dense films.", "g_per_cm3": 6.91}, "thermal_conductivity": {"method": "Calculated by the harmonic theory of Allen and Feldman, in r²SCAN+rVV10 without spin, by our plane-wave PAW DFT code. That relaxed each cell's atoms again at its volume, to 0.003 eV/Å, and found its force constants by perturbation theory, at 500 eV and Γ. They were interpolated to 4×4×4 wavevectors, with the long-ranged forces of the Born charges. A mode's diffusivity sums its couplings to the others by the heat flux, and we gave that sum's delta function a Gaussian's standard deviation of 1.1 to 1.2 meV, which is four spacings of the lower half of the modes. The modes have Bose–Einstein statistics, and the structure is frozen at every temperature. Anharmonicity, the long free paths of sound waves, any electrons' heat and a film's interfaces are left out.", "known_error": "It usually reads low, and it failed its check on films. For about 55 bulk oxide glasses at room temperature, it gave a median 0.8 of the measured value, and 0.65 to 1.1 for eight in ten. About a quarter of those were measured as diffusivities, which we multiplied by our own heat capacities. For 19 oxide and nitride films the median was 0.8 too, but that range was 0.5 to 1.6, and it predicted the changes between one laboratory's films no better than assuming none. In–Zn and In–Ga–Zn oxides read 0.45 to 0.75, and no oxide of Hf or Zr could be checked. Other temperatures are nearly unchecked, and the cold values can be much lower still, as Si₃N₄'s was at 100 K.", "numerical_tests": "In tests on three to fourteen oxide cells each, other k-points, a higher cutoff or HSE06 moved the value at 300 K by under 2%. Twice the atoms moved Al₂O₃'s by 2%, and SiO₂'s by −1 ± 8%. VASP's force constants, with our own sum, agreed within 3% in two cells.", "cautions": ["Some of these results are doubtful; see the notes after them."], "at_300_k_w_per_m_k": 0.657, "its_standard_error_over_the_cells": 0.02, "by_cell_at_300_k_w_per_m_k": {"1": 0.613, "2": 0.607, "3": 0.708, "4": 0.65, "5": 0.69, "6": 0.67}, "thermal_diffusivity_at_300_k_mm2_per_s": 0.304, "by_temperature_w_per_m_k": {"100 K": 0.346, "150 K": 0.463, "200 K": 0.547, "250 K": 0.609, "300 K": 0.657, "400 K": 0.72, "500 K": 0.758, "600 K": 0.782}, "notes_on_the_results": {"cautions": ["In cell 5, some interpolated modes away from Γ are imaginary, and are left out."]}}, "minimum_thermal_conductivity": {"method": "Cahill and Pohl's formula, for comparison, with the speeds of sound from Voigt's averages of VASP's r²SCAN+rVV10 elastic constants. For those a learned potential proposed how the ions follow a strain.", "known_error": "For about 75 oxides and nitrides, the value at 300 K was a median 1.0 times the measured one, and 0.7 to 1.6 for eight in ten. Such cells' Young's moduli average about a fifth under the measured ones, so the speeds are probably a tenth low.", "longitudinal_and_transverse_speeds_km_per_s": [3.93, 2.2], "at_300_k_w_per_m_k": 0.75, "at_high_temperature_w_per_m_k": 0.8}, "thermodynamics": {"method": "Our harmonic sums over the same r²SCAN+rVV10 modes of our DFT code, at constant volume.", "known_error": "They weren't checked against measurements. They leave out anharmonicity, expansion, the glass transition and the configurational entropy.", "heat_capacity_j_per_g_k": {"100 K": 0.132, "150 K": 0.195, "200 K": 0.245, "250 K": 0.283, "300 K": 0.312, "400 K": 0.351, "500 K": 0.375, "600 K": 0.389}, "vibrational_entropy_at_300_k_j_per_k_and_mole_of_atoms": 19.7, "zero_point_energy_mev_per_atom": 74.3}, "vibrations": {"method": "Our sums over the same harmonic r²SCAN+rVV10 modes and Allen–Feldman diffusivities of our DFT code, with the cells pooled. A participation ratio is 1 where all atoms share a mode's energy equally.", "known_error": "They weren't checked against measurements. In four cells of various glasses, VASP's wavenumbers agreed within about 5 cm⁻¹ (root mean square). So small a cell describes the lowest band poorly, and overstates a localised mode's participation ratio.", "columns": ["per cent of the modes", "their mean diffusivity in mm²/s", "per cent of the conductivity at 300 K", "their mean participation ratio at Γ", "per cent of the infrared intensity at Γ, by the Born charges of every cell"], "by_wavenumber_per_cm": {"0 to 100": [10.7, 0.516, 24.8, 0.24, 0.6], "100 to 200": [16.6, 0.329, 23.7, 0.34, 3.8], "200 to 300": [16.0, 0.3, 19.3, 0.39, 10.9], "300 to 400": [13.5, 0.274, 13.4, 0.35, 11.9], "400 to 500": [11.7, 0.171, 6.3, 0.25, 10.6], "500 to 600": [8.0, 0.16, 3.4, 0.17, 13.6], "600 to 700": [8.2, 0.216, 3.8, 0.2, 26.8], "700 to 800": [5.3, 0.235, 2.1, 0.18, 12.0], "800 to 900": [4.1, 0.362, 1.9, 0.22, 5.7], "900 to 1000": [4.8, 0.239, 1.2, 0.15, 3.2], "1000 to 1100": [1.1, 0.087, 0.1, 0.07, 0.8]}}, "dielectric_response": {"method": "Perturbation theory in r²SCAN+rVV10 by our DFT code, on a shifted 2×2×2 mesh, with the ions' part from the harmonic modes at Γ. One soft mode can dominate that part in a cell, so these are medians over every cell.", "known_error": "These weren't themselves checked against measurements. In 356 oxide cells both constants were a median 2% above those of a method in VASP, whose static constant erred by about 25% against measured oxides. That one was 1.6 to 1.8 times too high for five of nine films with much La or Zr, and only 0.4 to 0.6 of the four highest measured constants, those of Nb₂O₅, SrTa₂O₆, LaLuO₃ and a bismuth borate.", "electronic_dielectric_constant": 3.96, "static_dielectric_constant": 16.9, "mean_born_charges_e": {"Al": 3.34, "O": -2.37, "Ta": 5.94}}, "run_times": ["r²SCAN+rVV10 relaxation, perturbation theory with a field and Allen–Feldman sums in our DFT code, 6 runs (100 to 101 atoms): 351 to 605 s each on 16 vCPUs (AMD EPYC)."]}